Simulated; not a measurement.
{"formula": "Sc2Pd5In", "space_group": "Pbam", "property": "relaxed structure and formation energy", "method": {"name": "r²SCAN", "program": "dft", "known_error": "On alloys and other crystals with few anions or none in our tests, it missed measured formation enthalpies by 0.05 eV per atom and volumes by 1.5% on average. Its competing phases and elements may have used any of our builds. Put on one zero, their energies agreed within 0.13 meV per atom in nine of ten, but about one magnetic run in fifty ended in another state."}, "notes": ["A learned potential took the relaxation's first steps, and DFT finished it. No distortion of lower symmetry was looked for, except any that an order of spins or orbitals brings, so the crystal may be unstable against one.", "The hull is built from a list of measured and predicted phases of these elements, in the same method. Most of those were relaxed by a learned potential and then loosely by DFT, which in a few left the potential's cell as it was.", "In our tests the cohesive energies of 22 transition metals missed by 0.4 eV per atom on average, and a compound carries its elements' errors in proportion.", "The states at the Fermi level are averaged over about 0.1 eV.", "A label such as Pd1 counts that element's sites, in the structure's order.", "The formation energy is relative to hcp Sc (ferromagnetic in r²SCAN, unlike the real metal; the moments lower that metal by about 40 meV per Sc atom), fcc Pd (ferromagnetic in r²SCAN, unlike the real metal; the moments lower that metal by about 10 meV per Pd atom) and tetragonal In.", "Our list of phases has no other structure of this formula, so none was compared."], "values": {"formation_energy_eV_per_atom": -0.856, "energy_above_hull_meV_per_atom": 19, "cohesive_energy_eV_per_atom": 4.73, "band_gap_eV": 0.0, "states_at_fermi_level_per_eV_per_atom": 0.65, "unenhanced_sommerfeld_coefficient_mJ_per_K2_per_mol_of_atoms": 1.54, "density_g_per_cm3": 9.25, "volume_Å3_per_atom": 16.54, "magnetic_order": "none", "dimensions_of_bonding": 3, "is_polar": false, "nearest_neighbours_Å": {"Sc–Pd": 2.71, "Pd–In": 2.73, "Pd–Pd": 2.81}, "neighbours": {"Sc": "10 Pd at 2.71 to 2.97 Å and 2 In at 3.15 Å [cuboctahedron]", "Pd1": "6 Pd (2 at 2.81 and 4 at 2.96 Å), 4 Sc at 2.83 Å and 2 In at 2.85 Å [cuboctahedron]", "Pd2": "4 Sc at 2.71 to 2.97 Å, 2 In at 2.73 Å and 6 Pd (2 at 2.89, 2 at 2.96 and 2 at 2.97 Å) [cuboctahedron]", "Pd3": "4 Sc (2 at 2.78 and 2 at 2.81 Å), 1 In at 2.81 Å and 7 Pd at 2.81 to 2.97 Å [cuboctahedron]", "In": "8 Pd (4 at 2.73, 2 at 2.81 and 2 at 2.85 Å) and 4 Sc at 3.15 Å [cuboctahedron]"}, "shortest_distances_of_other_pairs_Å": {"Sc–Sc": 3.75}, "lowest_mixture_of_other_formulas": [{"formula": "ScPd3", "space_group": "Pm-3m", "share_of_atoms": 0.5, "formation_energy_eV_per_atom": -0.867, "structure_is_from": "the Materials Project"}, {"formula": "ScPd2In", "space_group": "Fm-3m", "share_of_atoms": 0.5, "formation_energy_eV_per_atom": -0.882, "structure_is_from": "the Materials Project"}], "energy_above_that_mixture_meV_per_atom": 19}, "structure": {"cell": {"a": 5.698, "b": 11.177, "c": 4.155}, "sites": [["Sc", "4g", 0.1912, 0.1411, 0], ["Pd", "2b", 0, 0, 0.5], ["Pd", "4g", 0.2104, 0.3836, 0], ["Pd", "4h", 0.0533, 0.7499, 0.5], ["In", "2d", 0, 0.5, 0.5]], "relaxed_in": "r²SCAN", "before_relaxation": {"source": "a calculated one from the Alexandria database", "space_group": "Pbam", "cell": {"a": 5.733, "b": 11.293, "c": 4.189}, "sites": [["Sc", "4g", 0.1925, 0.1409, 0], ["Pd", "2b", 0, 0, 0.5], ["Pd", "4g", 0.2107, 0.3834, 0], ["Pd", "4h", 0.0528, 0.7501, 0.5], ["In", "2d", 0, 0.5, 0.5]]}}, "notes_on_the_results": {"notes": ["The relaxed crystal is itself among the listed phases, one from Alexandria.", "No lower state came from starting with parallel spins."]}, "run_times": {"relaxation_and_ground_state": ["The learned potential PET-MAD, first guess at the structure, which DFT may not use (16 atoms): 12 s on 4 vCPUs (Intel Xeon).", "r²SCAN single point, 2 runs (16 atoms): 22 s (120 k-points, light settings) and 28 s (32 k-points, spin-polarised) on 4 vCPUs (Intel Xeon).", "r²SCAN single point, 3 runs (16 atoms): from 9 s (378 k-points) to 25 s (120 k-points, spin-polarised, light settings) on 16 vCPUs, summing to 47 s.", "r²SCAN relaxation (16 atoms, 140 k-points, 5 steps): 25 s on 16 vCPUs (Intel Xeon).", "r²SCAN single point with band energies (16 atoms, 180 k-points, bands at 170 k-points): 15 s on 16 vCPUs (AMD EPYC).", "Together these used 27 vCPU-minutes."]}}